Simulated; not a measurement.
{"formula": "K3CuP2S7", "space_group": "P2_1/c", "property": "band gap", "method": {"name": "HSE06, without phonons or spin–orbit coupling, but for the values that name the coupling", "program": "dft", "known_error": "In our tests on 80 compounds of Cu or Ag, HSE06 missed the measured gap by 0.35 eV on average, and was usually too narrow."}, "notes": ["Coordinates of k are in the reciprocal axes of the conventional cell."], "structure": {"cell": {"a": 15.021, "b": 6.671, "c": 12.943, "beta": 99.42}, "sites": [["K", "4e", 0.0274, 0.2227, 0.4042], ["K", "4e", 0.1972, 0.7366, 0.8175], ["K", "4e", 0.4276, 0.133, 0.8399], ["Cu", "4e", 0.3033, 0.5186, 0.0643], ["P", "4e", 0.146, 0.2404, 0.6702], ["P", "4e", 0.3385, -0.0012, 0.1148], ["S", "4e", 0.0123, 0.1949, 0.1492], ["S", "4e", 0.1635, 0.5205, 0.0919], ["S", "4e", 0.1918, 0.0147, 0.0854], ["S", "4e", 0.209, 0.2354, 0.8183], ["S", "4e", 0.3615, 0.7052, 0.5042], ["S", "4e", 0.3848, 0.5991, 0.7592], ["S", "4e", 0.3957, 0.2366, 0.581]], "relaxed_in": "r²SCAN+rVV10", "starting_structure": "a calculated one from the Materials Project"}, "values": {"band_gap_eV": 3.43, "gap_type": "indirect", "valence_top_at": "zone-boundary point k = (0.5, 0.5, 0)", "conduction_bottom_at": "zone-boundary point k = (0.5, 0, 0)", "least_direct_gap_eV": 3.48, "least_direct_gap_at": "zone-boundary point k = (0.5, 0, 0)", "band_gap_with_spin_orbit_eV": 3.42}, "ground_state": {"method": "r²SCAN+rVV10", "program": "dft", "energy_above_hull_meV_per_atom": 0, "band_gap_eV": 2.48, "magnetic_order": "none"}, "notes_on_the_results": {"notes": ["The gap with spin–orbit coupling is HSE06's, less the 0.01 eV that the coupling takes from the gap in r²SCAN on this structure."]}, "run_times": {"this_property": ["HSE06 single point with band energies (52 atoms, 4 k-points, bands at 6 k-points): 48 s on 32 vCPUs (AMD EPYC).", "r²SCAN single point, 2 runs (52 atoms): 13 s (8 k-points) and 30 s (36 k-points) on 16 vCPUs (AMD EPYC).", "r²SCAN single point with band energies, 2 runs (52 atoms, 8 k-points): 32 s (bands at 32 k-points) and 34 s (bands at 35 k-points) on 16 vCPUs (AMD EPYC).", "r²SCAN+SOC single point with band energies (52 atoms, 8 k-points, with a search for the band edges over many further k-points): 63 s on 16 vCPUs (AMD EPYC).", "Together these used 71 vCPU-minutes.", "Of these, the runs added for a study of the band edges with spin–orbit coupling (methods run: r²SCAN, r²SCAN+SOC) used 46 vCPU-minutes.", "A calculation may also rest on runs that weren't added for it."]}}